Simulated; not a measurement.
{"formula": "CuAlTeS", "space_group": "I2_12_12_1", "property": "surface energy and band edges", "of": {"face": "(1 0 1)", "terminations": ["Te, with Al at 0.62 Å beneath it as cut", "Cu, with S at 0.75 Å beneath it as cut"]}, "method": {"name": "r²SCAN on a slab, with HSE06 for the band edges that are marked so", "program": "dft", "known_error": "In our tests on ten faces, ionisation energies were on average 0.4 eV off in HSE06 and 0.8 in r²SCAN, and up to 1.1 and 1.7 too low (MgO), and seven faces' affinities 0.3 and 0.4 eV off on average, and up to 0.9 and 1.2; the surface energy is untested."}, "notes": ["The cut breaks 5.6 Cu–Te (2.57 Å), 2.8 Al–S (2.31 Å) and 2.8 Cu–S (2.35 Å) bonds per nm², for the two new faces together.", "The slab's two sides differ, so its energy and stress are their means, and any pair of numbers is in the order of the terminations.", "The slab is bare and stoichiometric. A learned potential (PET-OMat) chose its cut and starting positions, from which r²SCAN relaxed it, with its middle held. A reconstruction may have been missed.", "The values leave out spin–orbit coupling.", "The remaining notes are on the crystal's structure and ground state.", "r²SCAN puts Cu's and Ag's filled d levels too high, so such a compound's gap is typically 0.6 to 1.1 eV too narrow, and can close."], "caution": "Some of these results are doubtful; see the notes after them.", "values": {"mean_surface_energy_J_per_m2": 0.42, "ionisation_energy_eV": [5.1, 5.16], "electron_affinity_eV": [3.92, 3.99], "ionisation_energy_hse06_eV": [5.56, 5.63], "electron_affinity_hse06_eV": [3.79, 3.85], "mean_tensile_surface_stress_averaged_over_directions_N_per_m": -0.2, "outer_atoms_move_out_from_slab_middle_A": [{"Te": 0.2}, {"Cu": -1.11}]}, "structure": {"cell": {"a": 5.676, "b": 5.689, "c": 11.198}, "sites": [["Cu", "4c", 0, 0.25, 0.1009], ["Al", "4c", 0, 0.25, 0.6105], ["Te", "4a", 0.2376, 0, 0.25], ["S", "4b", 0.25, 0.5139, 0]], "relaxed_in": "r²SCAN", "starting_structure": "a calculated one from the Open Quantum Materials Database", "slab": {"atoms": 32, "thickness_A": 20.3, "surface_cell": {"a": 5.69, "b": 6.89, "gamma": 114.4}}}, "ground_state": {"method": "r²SCAN", "program": "dft", "energy_above_hull_meV_per_atom": 71, "magnetic_order": "none"}, "notes_on_the_results": {"notes": ["Relaxing forms new Cu–Cu bonds of 2.61 Å.", "It moves Cu atoms by up to 1.2 Å, so the values are of a face that has rearranged, and may no longer end as it was cut."]}, "run_times": {"this_property": ["The learned potential PET-OMat, first guess at the structure, which DFT may not use (8 atoms): 13 s on 4 vCPUs (AMD EPYC).", "The learned potential PET-OMat, screening and relaxations of candidate slabs, 3 runs (at most 128 atoms): from 35 s (1 face) to 3.3 min (14 faces) on 16 vCPUs (Intel Xeon), summing to 4.8 min.", "r²SCAN single point, 8 runs (cell with vacuum): from 19 s (24 atoms, 12 k-points) to 37 s (32 atoms, 12 k-points) on 16 vCPUs (Intel Xeon), summing to 3.5 min.", "r²SCAN single point, 7 runs: from 12 s (8 atoms, 54 k-points) to 51 s (24 atoms, 9 k-points, cell with vacuum) on 4 vCPUs (Intel Xeon), summing to 3.1 min.", "r²SCAN relaxation in a fixed cell, 6 runs (9 k-points, cell with vacuum): from 18 s (24 atoms, 5 steps) to 44 s (40 atoms, 6 steps) on 16 vCPUs (Intel Xeon), summing to 3.1 min.", "r²SCAN single point with band energies, 3 runs (cell with vacuum): from 84 s to 92 s (both of those: 32 atoms, 12 k-points, bands at 29 k-points) on 16 vCPUs (Intel Xeon), summing to 4.3 min.", "r²SCAN single point with band energies, 2 runs (8 atoms, bands at 1 k-point): 11 s (48 k-points) and 12 s (75 k-points) on 4 vCPUs (Intel Xeon).", "HSE06 single point with band energies (8 atoms, 75 k-points, bands at 3 k-points): 26 s on 16 vCPUs (Intel Xeon).", "HSE06 single point, 3 runs (24 atoms, cell with vacuum): from 26 s (4 k-points) to 58 s (6 k-points) on 16 vCPUs (Intel Xeon), summing to 2.1 min.", "Together these used 5.1 vCPU-hours.", "These runs were for 3 cuts of its faces together."]}}